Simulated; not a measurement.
{"formula": "LaV(PO4)2", "space_group": "C2/m", "property": "effective masses", "method": {"name": "r²SCAN+U without spin–orbit coupling or phonons, as the bare bands' conductivity masses, averaged over each edge's carriers at 300 K", "program": "The DFT code and BoltzTraP2 26.3.1"}, "notes": ["A carrier's mass is the harmonic mean over directions.", "The distance to the next band is the least at one k-point, among the states within 0.1 eV of the edge.", "The moments are held in their order, which a real crystal may have lost at 300 K. Another order, even of nearly the same energy, can halve or double a heavy mass.", "Values are capped at 50 mₑ. A heavier mass is only rough, and the interpolation's noise can make it far too light.", "These masses can depend strongly on the U, and with the same U two codes differed by a quarter in one of our tests. Real carriers in such a crystal may hop as small polarons, which are left out.", "The remaining notes are on the crystal's structure and ground state.", "In our tests on oxides, the gap in r²SCAN with a U missed measured ones by 0.5 eV on average, and was about as often too wide as too narrow.", "r²SCAN+U can choose the wrong magnetic order, or give one to a crystal that really has none.", "With a U, an order of the d orbitals can distort a crystal far more than it really does."], "caution": "Some of these results are doubtful; see the notes after them.", "values": {"electron_mass_mₑ": 4.8, "electron_masses_by_direction_mₑ": {"along b": 1.6, "at 18° from [101]": "over 50", "at 3° from [10−1]": "over 50"}, "electron_density_of_states_mass_mₑ": 9.1, "effective_density_of_conduction_states_at_300_K_per_cm3": 6.9e+20, "distance_to_the_next_conduction_band_of_its_spin_eV": 1.22, "hole_mass_mₑ": 8.7, "hole_masses_by_direction_mₑ": {"along b": 4.2, "at 8° from a": 11, "at 8° from the normal to the ab plane": "over 50"}, "hole_density_of_states_mass_mₑ": 12, "effective_density_of_valence_states_at_300_K_per_cm3": 1e+21, "distance_to_the_next_valence_band_of_its_spin_eV": 0.02}, "structure": {"cell": {"a": 8.865, "b": 5.116, "c": 6.794, "beta": 90.98}, "sites": [["La", "2a", 0, 0, 0], ["V", "2c", 0, 0, 0.5], ["P", "4i", 0.3337, 0, 0.2365], ["O", "4i", 0.1713, 0, 0.3073], ["O", "4i", 0.3324, 0, 0.0118], ["O", "8j", 0.0816, 0.2548, 0.6919]], "relaxed_in": "r²SCAN+U (U = 1 eV on V)", "starting_structure": "a calculated one from the Alexandria database"}, "ground_state": {"method": "r²SCAN+U", "program": "dft", "energy_above_hull_meV_per_atom": 44, "magnetic_order": "antiferromagnetic"}, "notes_on_the_results": {"notes": ["Electrons: 1.65 mₑ along b, 86 at 18° from [101] and 560 at 3° from [10−1], with a harmonic mean of 4.84. Their density-of-states mass, with all bands and valleys, is 9.08 mₑ. At the edge's own wavevector, the next band of its spin lies 1.23 eV higher. Among the states within 0.1 eV of the edge, that vertical distance falls to about 1.22 eV.", "Holes: 4.16 mₑ along b, 11.1 at 8° from a and 69 at 8° from the normal to the ab plane, with a harmonic mean of 8.70. Their density-of-states mass, with all bands and valleys, is 11.8 mₑ. At the edge's own wavevector, the next band of its spin lies 0.26 eV lower. Among the states within 0.1 eV of the edge, that vertical distance falls to about 0.02 eV.", "The gap of these bands, 1.59 eV, is well under HSE06's, 3.24, but HSE06 can overstate the gaps of such compounds, so either may be the nearer.", "The magnetic cell is twice as large as the crystal's primitive cell. That folds the bands, so the next band can be the same one, brought from another wavevector.", "The remaining notes are on the crystal's structure and ground state.", "The crystal's relaxation began in space group P-3m1 with 12 atoms in the primitive cell, and didn't keep that symmetry."], "on_the_method": {"known_error": "We have no test on magnets or on bands as narrow as its electrons' and holes', whose masses depend strongly on the functional and the U, and whose real carriers often hop as small polarons."}}, "run_times": {"this_property": ["r²SCAN+U single point with band energies, 5 runs (24 atoms, 144 k-points, spin-polarised): from 14 s (bands at 14 k-points) to 77 s (bands at 320 k-points) on 16 vCPUs (AMD EPYC), summing to 3.9 min.", "BoltzTraP2, band interpolation and Boltzmann transport (24 atoms, 6 bands, 328 irreducible k-points): 5 s on 4 vCPUs (Intel Xeon).", "Together these used 62 vCPU-minutes."]}}